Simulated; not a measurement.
{"conductor": "Zr (hcp)", "boundary": "(21-31) twin boundary", "disorientation_deg": 32, "series": ["The resistance of grain boundaries in Zr (hcp): twins by 180° about the boundary's normal", "The resistance of the (21-31) twin boundary in hcp conductors"], "method": "Landauer transmission at zero bias between two semi-infinite perfect crystals, from plane-wave PAW DFT in our DFT code, in r²SCAN, PBEsol and LAK (the meta-GGA of Lebeda, Aschebrock and Kümmel), all on one structure. The junction's potential comes from a slab of 209 atoms, with about 15 Å or more of each crystal, k-points that span 38 Å or more, a Gaussian smearing of 0.1 eV and no search for lower electronic states. Each crystal's potential comes from a bulk run of its own. The plane waves fade out smoothly around 300 eV in r²SCAN, 300 eV in PBEsol and 570 eV in LAK. The conductance per area, G, is averaged over the electrons' energies at 300 K, with the atoms at rest, and is summed over 363 inequivalent k-points in r²SCAN, which the program refined. With G₁ and G₂ the perfect crystals' ballistic conductances, the specific resistance is 1/G − (1/G₁ + 1/G₂)/2, a formula that takes the arriving electrons' directions to be randomised. 1 fΩ m² is 10⁻¹⁵ Ω m². In r²SCAN, PBEsol and LAK we left out the program's second self-consistent run, at 300 K and on refined k-points.", "structure_found_by": "The clean boundary is flat, ordered and at 0 K. 4,046 trials on interatomic potentials, ranked by the learned potential PET-MAD, proposed its forms. r²SCAN relaxed the best in a periodic bicrystal, whose boundaries are about 13 Å apart, and this is the lowest that ended soundly, or the simplest that ties with it. It was then set between two perfect crystals at r²SCAN's lattice, which were held at the offset of that bicrystal's grains, and r²SCAN relaxed the 25 Å between them again, in a slab with about 7 Å or more of each.", "tests": "On 15 ordered grain boundaries in 11 conductors, 25 Å of each crystal in the slab changed the resistance by at most 0.5%. Relaxing a region about 10 Å thicker around each of those boundaries changed its resistance by at most 2%. As a second code, SIESTA with TBtrans repeated 200 of our smaller ordered boundaries in PBEsol, on the same structures and by the same formula. Of those, 95 had a guest, and 183 were drawn at random. It gave no result on 2 more. Our DFT code's whole resistance differed from SIESTA's by a median 1.3%, and by at most 20%.", "lab_check": "This method missed its lab check. As a share of what measured polycrystals show for each boundary crossed, which is itself uncertain by up to twofold, the median resistance of clean coincidence boundaries was about 90% in Al, 20% in Cu and 20% in Ni. Against less certain measurements it was about 50% in Au and 80% in Mo. Aluminium's coherent twin resisted 9 times as much as in its one measurement, in each of two programs. Earlier studies by this method missed too, as real boundaries in bulk metals resisted more than the calculated ones.", "doubts": ["Some of these results are doubtful; see the notes after them."], "results": {"r²SCAN": {"specific_resistance_fOhm_m2": 2.92, "conductance_per_fOhm_m2": 0.2014, "perfect_crystal's_ballistic_conductance_per_fOhm_m2": 0.489, "percent_of_channels_reflected": 58.8, "program's_estimate_of_the_k_sum's_error_in_the_conductance_percent": 0.7}, "PBEsol": {"specific_resistance_fOhm_m2": 2.87, "conductance_per_fOhm_m2": 0.2087, "perfect_crystal's_ballistic_conductance_per_fOhm_m2": 0.519, "percent_of_channels_reflected": 59.8, "program's_estimate_of_the_k_sum's_error_in_the_conductance_percent": 0.8}, "LAK": {"specific_resistance_fOhm_m2": 3.04, "conductance_per_fOhm_m2": 0.1944, "perfect_crystal's_ballistic_conductance_per_fOhm_m2": 0.477, "percent_of_channels_reflected": 59.2, "program's_estimate_of_the_k_sum's_error_in_the_conductance_percent": 0.6}}, "range_across_methods_as_percent_of_their_mean": 6.1, "resistivity_that_one_such_boundary_across_a_line_every_10_nm_would_add_uOhm_cm": {"r²SCAN": 29.2, "PBEsol": 28.7, "LAK": 30.4}, "copper_calculated_likewise": {"boundary": "Σ5 (210)[001] symmetric tilt boundary", "specific_resistance_fOhm_m2": {"r²SCAN": 0.142, "PBEsol": 0.14, "LAK": 0.146}, "this_boundary's_over_that": {"r²SCAN": 21, "PBEsol": 20, "LAK": 21}}, "the_boundary": {"about": "In r²SCAN, for the clean boundary in the periodic bicrystal. A bond joins atoms within 3.9 Å. An atom is disturbed if its neighbours lie, as a root mean square, over a tenth of the shortest bond from their places in either grain. The grains are distorted even in their middles, so the bicrystal's two boundaries interact. ", "lattice_constants_A": [3.245, 3.245, 5.154], "energy_J_m2": 0.616, "excess_volume_A3_per_A2": 0.04, "repeat's_area_A2": 90.4, "the_boundary's_plane_is": "no mirror or glide plane", "disturbed_atoms_per_nm2": 31.0, "net_bonds_missing_per_nm2": 5.5, "shortest_distances_A": {"bicrystal": {"Zr–Zr": 2.76}, "bulk": {"Zr–Zr": 3.19}}}, "its_electrons": {"method": "r²SCAN", "percent_reflected_at_0.15_eV_below_the_Fermi_level_at_it_and_0.15_eV_above": [61, 58, 62]}, "structure": {"repeat_in_the_plane_A": [[6.0905, 0.0, 0.0], [2.5546, 14.8364, 0.0]], "lower_crystal": {"fills_the_heights_below_A": -0.281, "vectors_A": [[6.0905, 0.0, 0.0], [-1.768, 7.4182, 0.0], [1.729, 2.5414, 1.0403]], "atoms_A": [["Zr", 4.601, 4.073, 6.568], ["Zr", 5.917, 1.176, 6.395]]}, "atoms_between_A": [["Zr", 4.185, 0.762, 0.157], ["Zr", 2.409, 8.179, 0.143], ["Zr", 2.871, 3.66, 0.317], ["Zr", 7.189, 11.087, 0.325], ["Zr", 5.921, 3.3, 1.2], ["Zr", 4.139, 10.726, 1.187], ["Zr", 4.594, 6.202, 1.352], ["Zr", 2.829, 13.626, 1.376], ["Zr", 1.551, 5.831, 2.239], ["Zr", 5.868, 13.271, 2.246], ["Zr", 6.318, 8.749, 2.397], ["Zr", 2.019, 1.333, 2.421], ["Zr", 3.27, 8.38, 3.255], ["Zr", 5.079, 0.966, 3.301], ["Zr", 1.961, 11.293, 3.442], ["Zr", 3.754, 3.856, 3.435], ["Zr", 4.987, 10.934, 4.315], ["Zr", 0.704, 3.513, 4.367], ["Zr", 3.709, 13.825, 4.532], ["Zr", 5.458, 6.399, 4.463], ["Zr", 6.772, 13.479, 5.367], ["Zr", 2.421, 6.029, 5.349], ["Zr", 2.877, 1.549, 5.529], ["Zr", 7.163, 8.973, 5.49], ["Zr", 4.114, 8.574, 6.348], ["Zr", 5.941, 1.182, 6.448], ["Zr", 4.557, 4.046, 6.578], ["Zr", 2.782, 11.465, 6.602], ["Zr", 1.496, 3.662, 7.542], ["Zr", 5.78, 11.167, 7.429], ["Zr", 6.35, 6.586, 7.519], ["Zr", 4.671, 14.086, 7.598], ["Zr", 3.353, 6.228, 8.476], ["Zr", 7.786, 13.686, 8.524], ["Zr", 1.872, 9.155, 8.526], ["Zr", 3.814, 1.762, 8.637], ["Zr", 4.837, 8.738, 9.384], ["Zr", 0.757, 1.354, 9.758], ["Zr", 5.453, 4.219, 9.93], ["Zr", 3.704, 11.615, 9.959], ["Zr", 6.768, 11.391, 10.395], ["Zr", 7.131, 6.822, 10.398], ["Zr", 5.412, 14.116, 10.476], ["Zr", 2.459, 3.976, 10.502], ["Zr", 4.43, 1.928, 11.723], ["Zr", 2.571, 9.196, 11.689], ["Zr", 3.973, 6.435, 11.86], ["Zr", 8.095, 13.742, 11.907], ["Zr", 5.646, 9.115, 12.258], ["Zr", 1.949, 0.424, 12.869], ["Zr", 5.289, 12.052, 12.924], ["Zr", 0.879, 3.59, 12.956], ["Zr", 6.962, 6.598, 13.168], ["Zr", 4.058, 4.144, 13.886], ["Zr", 2.37, 11.424, 13.855], ["Zr", 3.852, 8.486, 14.364], ["Zr", 5.625, 1.432, 14.437], ["Zr", 7.078, 8.966, 15.105], ["Zr", 6.657, 13.663, 15.062], ["Zr", 2.645, 1.698, 15.267], ["Zr", 2.386, 6.105, 15.528], ["Zr", 3.618, 13.763, 15.707], ["Zr", 5.413, 6.414, 15.988], ["Zr", 4.967, 11.026, 16.06], ["Zr", 6.676, 3.697, 16.207], ["Zr", 8.01, 11.375, 17.015], ["Zr", 3.692, 3.85, 17.193], ["Zr", 3.232, 8.469, 17.353], ["Zr", 4.996, 0.918, 17.307], ["Zr", 6.274, 8.829, 18.114], ["Zr", 1.896, 1.415, 18.153], ["Zr", 5.709, 13.324, 18.197], ["Zr", 1.412, 5.882, 18.393], ["Zr", 2.702, 13.628, 19.148], ["Zr", 4.483, 6.26, 19.167], ["Zr", 4.054, 10.79, 19.31], ["Zr", 5.81, 3.37, 19.416], ["Zr", 7.095, 11.14, 20.154], ["Zr", 2.767, 3.706, 20.267], ["Zr", 2.313, 8.231, 20.427], ["Zr", 4.085, 0.787, 20.364], ["Zr", 5.364, 8.605, 21.22], ["Zr", 1.04, 1.143, 21.24], ["Zr", 6.668, 5.695, 21.457], ["Zr", 4.926, 13.097, 21.39], ["Zr", 3.639, 6.036, 22.304], ["Zr", 7.966, 13.461, 22.289], ["Zr", 4.95, 3.115, 22.489], ["Zr", 3.18, 10.573, 22.45], ["Zr", 1.897, 3.499, 23.346], ["Zr", 6.229, 10.92, 23.317], ["Zr", 3.208, 0.592, 23.501], ["Zr", 1.434, 8.018, 23.518], ["Zr", 0.166, 0.946, 24.387], ["Zr", 4.487, 8.382, 24.364], ["Zr", 4.044, 12.888, 24.547], ["Zr", 5.8, 5.475, 24.573]], "upper_crystal": {"fills_the_heights_above_A": 24.982, "vectors_A": [[-6.0905, 0.0, 0.0], [1.768, -7.4182, 0.0], [-1.729, -2.5414, 1.0403]], "atoms_A": [["Zr", 4.044, 10.764, 19.347], ["Zr", 2.728, 13.66, 19.174]]}}, "notes_on_the_results": {"doubts": ["The bicrystal in which it was searched was distorted even in its grains' middles, so thicker grains may have another form."]}, "run_times": ["r²SCAN relaxation between two leads, in our DFT code (153 atoms): 561 s on 32 vCPUs (AMD EPYC).", "r²SCAN transmission in our DFT code (209 atoms): 3,897 s on 32 vCPUs (AMD EPYC).", "PBEsol transmission in our DFT code (209 atoms): 6,661 s on 32 vCPUs (AMD EPYC).", "LAK transmission in our DFT code (209 atoms): 30,841 s on 32 vCPUs (AMD EPYC)."]}